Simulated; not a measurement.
{"formula": "SrCa6Ir", "space_group": "C2/c", "property": "orbital make-up of the electronic states", "method": {"name": "r²SCAN, with Löwdin's projections of the states", "program": "our DFT code", "known_error": "In our tests on 61 crystals, our DFT code and VASP agreed within 0.05 eV on a centre and 1 point on a share nine times in ten, but another choice of orbitals often changes a share by 10 to 60% of itself, and typically moves a centre by 0.1 eV, or by 0.3 for an early metal's d and 0.7 for a metal's p."}, "notes": ["Our DFT code projects the states on free atoms' orbitals, made orthogonal by Löwdin's method, and our own script averages over energy, so counts and shares are approximate.", "The values leave out spin–orbit coupling."], "caution": "Some of these results are doubtful; see the notes after them.", "values": {"filled_shells": null, "shares_at_the_fermi_level_percent": null}, "structure": {"cell": {"a": 13.891, "b": 6.966, "c": 13.726, "beta": 102.12}, "sites": [["Sr", "4e", 0, 0.0859, 0.25], ["Ca", "8f", 0.0776, 0.4084, 0.8974], ["Ca", "8f", 0.1506, 0.0748, 0.5371], ["Ca", "8f", 0.2137, 0.4167, 0.1718], ["Ir", "4c", 0.25, 0.25, 0]], "relaxed_in": "r²SCAN", "starting_structure": "a calculated one from the Alexandria database"}, "ground_state": {"method": "r²SCAN", "program": "our DFT code", "energy_above_hull_meV_per_atom": 21, "magnetic_order": "none"}, "notes_on_the_results": {"notes": ["A run for this analysis departs from the ground state's: a moment differs by 0.21 μB. So one of the two isn't converged, or they are in different states. For that reason its figures, which follow, don't count as the crystal's values. Filled states per atom, of the shells that this analysis covers, with their centre, and in brackets their mean energies around the 10% and the 90% mark: Ir 5d, 9.0 electrons at −2.16 eV (−2.31 to −1.78). Energies are from the Fermi level, and states are counted down to −12 eV. A shell may have gaps between its marks, and a little weight in a distant band can pull either one far out.", "A run for this analysis departs from the ground state's: a moment differs by 0.21 μB. So one of the two isn't converged, or they are in different states. For that reason its figures, which follow, don't count as the crystal's values. States at the Fermi level, per eV and per atom of each element: Sr 4d 0.968, Ca 3d 0.439 and Ir 5d 0.094. So the states there are 18% Sr 4d, 48% Ca 3d, 2% Ir 5d and 32% in other orbitals. The d shells of Sr and Ca are wide enough to take in part of their neighbours' states, so their shares can be too high. All the states, of both spins, per eV and atom: 0.684 at the Fermi level. Below it they average 0.642 over 0.3 eV and 0.635 over 1.5 eV, and above it 0.871 and 1.069. Within 1.5 eV of the Fermi level, and averaged over about 0.1 eV, that density is highest (1.24) at the upper end of that range. It is lowest (0.48) at the lower end of that range.", "The remaining notes are on the crystal's structure and ground state.", "No moments are counted, by the atomic spheres and the net moment, but the run that gives the ground state's energy is spin-polarised, which the real crystal may not be. Its spin density's absolute value adds up to 0.12 μB per atom. Other results here may be for a state without spin."]}, "run_times": {"this_property": ["Our DFT code, r²SCAN single point with density of states, 8 runs (16 atoms, 605-point k-mesh for the density of states, spin-polarised): from 4.0 min (108 k-points) to 13 min (324 k-points) on 16 vCPUs (AMD EPYC), summing to 59 min.", "Of these, the runs added for the analysis of the shells (methods run: r²SCAN) used 7.9 vCPU-hours.", "Of these, the runs added for the analysis of the Fermi level (methods run: r²SCAN) used 7.7 vCPU-hours.", "A calculation may also rest on runs that weren't added for it."]}}